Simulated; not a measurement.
{"formula": "SrEuCu2S2F2", "space_group": "P4mm", "property": "band gap", "method": {"name": "HSE06, without phonons or spin–orbit coupling", "program": "our DFT code", "known_error": "In our tests on three rock-salt chalcogenides of divalent europium, HSE06's gap was 1 to 1.5 eV narrower than the measured one, and we have no test on its other compounds."}, "notes": ["The least direct gap is taken within one spin.", "With divalent europium this gap depends on the code: VASP's is usually about 0.3 eV narrower than our DFT code's.", "HSE06's band edges were sought on its k-mesh, at points where the ground state's bands lie at or near their edges, and where its own levels pointed to a narrower gap. So a place that symmetry doesn't fix is usually taken from those bands, and is only rough.", "HSE06 with spin–orbit coupling isn't set up here for magnets.", "Coordinates of k are in the reciprocal axes of the conventional cell.", "The remaining notes are on the crystal's structure and ground state.", "r²SCAN can make the volume of a compound of divalent Eu 5% too small.", "r²SCAN puts europium's filled 4f states too high, so the real gap may be much wider than r²SCAN's.", "r²SCAN can choose the wrong magnetic order, or give one to a crystal that really has none."], "caution": "The crystal's structure or ground state is in some doubt; see the notes after the results.", "structure": {"cell": {"a": 3.916, "c": 8.632}, "sites": [["Sr", "1a", 0, 0, 0], ["Eu", "1b", 0.5, 0.5, 0.3441], ["Cu", "2c", 0.5, 0, 0.6655], ["S", "1a", 0, 0, 0.5039], ["S", "1b", 0.5, 0.5, 0.8285], ["F", "2c", 0.5, 0, 0.1704]], "relaxed_in": "r²SCAN", "starting_structure": "a calculated one from the Open Quantum Materials Database"}, "values": {"band_gap_eV": 2.28, "gap_type": "indirect, but nearly direct", "valence_top_at": "near k = (0.25, 0.25, 0)", "conduction_bottom_at": "Γ", "least_direct_gap_eV": 2.3, "least_direct_gap_at": "Γ", "band_gap_with_spin_orbit_eV": null}, "ground_state": {"method": "r²SCAN", "program": "our DFT code", "energy_above_hull_meV_per_atom": 38, "band_gap_eV": 0.43, "magnetic_order": "ferromagnetic", "kind_of_order_is_decided_in_this_method": false}, "notes_on_the_results": {"notes": ["Both edges belong to the majority spin.", "The remaining notes are on the crystal's structure and ground state.", "The magnetic order is undecided, since the lowest states are too close to rank with confidence.", "The gap depends on the order: in r²SCAN and on the same k-points, another state, with opposed spins and no net moment, has a gap that is 0.08 eV wider."]}, "run_times": {"this_property": ["Our DFT code, HSE06 single point (8 atoms, 64 k-points, spin-polarised): 36 s on 16 vCPUs (Intel Xeon)."]}}